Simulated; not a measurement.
{"property": "core-level binding energies and their shifts (XPS)", "surface": "bare wurtzite ZnO(10-10)", "species": "What this step leaves on the surface.", "step": "Further dissociation, on bare wurtzite ZnO(10-10): first Hf(NMe₂)₄ dissociates at its bond to NMe₂; and in this step the fragment gives NMe₂ to the face", "equation": "Hf(NMe₂)₃* → Hf(NMe₂)₂* + NMe₂*", "notation": "A star marks what is bound to the surface. NMe₂ is dimethylamido.", "molecules": ["Hf(NMe₂)₄, tetrakis(dimethylamido)hafnium (TDMAH)"], "series": ["Core levels after a step on several surfaces: first Hf(NMe₂)₄ dissociates at its bond to NMe₂; and in this step the fragment gives NMe₂ to the face, changing the surface", "Core levels after a step on bare wurtzite ZnO(10-10): first M(NMe₂)₄ dissociates at its bond to NMe₂; and in this step the fragment gives NMe₂ to the face, changing the central atom M", "Core levels after a step on bare wurtzite ZnO(10-10): first HfL₄ dissociates at its bond to L; and in this step the fragment gives L to the face, changing the ligand L", "Core levels after a step on bare wurtzite ZnO(10-10): Hf(NMe₂)₄ loses one NMe₂ after another, the first as it arrives from the gas, changing the number of ligands already lost"], "slab": "The slab was cut from the bulk crystal, with 4 bilayers, of which the lowest 2 are held. Its back is bare and relaxed. Here its cell has 64 Zn, 64 O, Hf, 8 C, 4 N and 24 H in all, on 1.34 nm², which makes 0.75 of the added species per nm².", "definition": "A binding energy is the energy that takes one electron out of that atom's core shell, with the other electrons relaxed and the nuclei held, as in the main line of an X-ray photoelectron spectrum (XPS). It counts from the clean face's vacuum level, with the substrate's own lines held where they are on the clean face, as spectra are aligned in practice. A measured spectrum counts from the sample's Fermi level, and so lies several eV lower, so it's the distances between the lines here, the substrate's included, that compare with one. A shift is this line less the other, so that a positive one is a higher binding energy. Its initial-state part is the change in the depth of the shell's Kohn–Sham level without a hole, and its final-state part is the rest, which is negative where the hole is better screened. Satellites, multiplets and vibrations are left out.", "method": "Plane-wave PAW DFT in VASP 6.6.1, in r²SCAN, HSE06 and PBEsol, all on that one structure, with a cutoff of 450 eV, real-space projectors, Gaussian smearing of 0.05 eV, the Γ point, and the Coulomb kernel cut off across the vacuum. The PAW files are Zn, O, Hf_sv_GW, C, N_GW and H. Each energy is the difference of two self-consistent total energies, with and without the hole (ΔSCF). The hole is spherical and has no spin, and the rest of the core is frozen. The runs have no spin. The electron leaves the slab. Our own classical correction turns the thin slab, with a hole in every cell, into a thick solid with one hole. It treats the hole as a charge in a layered dielectric (after Komsa and Pasquarello, Phys. Rev. Lett. 110, 095505, 2013), whose permittivity is the slab's own answer to a field in r²SCAN. With a hole the bands' fillings are held, with few or no empty bands, so VASP's warnings of too few bands and of their order are expected. The energy is minimised until a step gains under 3 meV, or for at most 16 steps (twice, if those still gain over 30), in PBEsol from the ground state's orbitals, and then in each other functional from the last one's. That aims at the state which grows out of the ground state, though where the hole pulls an empty level down, electrons can drift into it. Charges are Bader's, from critic2, and count the hole's own. They're only a rough guide to a shift, since a hole makes its atom's basin swell, and the border between two atoms of one element moves easily. So a species' gain of Bader electrons overstates what the hole draws from the slab, most of all where its atom is bonded to the surface. A bond here is a distance within about 0.4 Å of the sum of two covalent radii.", "scale": "The calculation gives only differences, so each functional is made to match one measured line of each element, which no shift depends on: Hf 4f7/2 at 14.2 eV from the Fermi level in hafnium (as given by the X-Ray Data Booklet), with HSE06 made to match r²SCAN on HfCl4 gas instead; N 1s at 405.52 eV in NH3 gas (as given by Jana and Herbert, 2023); C 1s at 290.84 eV in CH4 gas (as given by Wang and Chong, 2025); Zn 2p3/2 at 1021.8 eV from the Fermi level in zinc (as given by the X-Ray Data Booklet), with HSE06 made to match r²SCAN on ZnMe2 gas instead; O 1s at 539.9 eV in H2O gas (as given by Ozaki et al., 2016). ", "known_errors": "Our lab check was on OH, water and small molecules on oxides, half of them on TiO₂. r²SCAN missed 14 measured shifts between two lines of one element in one sample by 0.30 eV on average, or 11% of their mean size (HSE06 by 0.31 eV and PBEsol by 0.29 eV), and by 1.1 at most, and had the right sign in 14 of the 14 of 0.2 eV or more. It missed 4 distances between lines of unlike elements by 0.34 eV on average, or 0.16% (HSE06 by 0.26 eV and PBEsol by 0.53 eV), and by 0.5 at most. That met our own marks. It had no case like this one, with such a species on this sort of substrate, so these values' errors may be larger. A transition metal's own line in a compound is less sure: r²SCAN missed 6 measured shifts of Ti, Cr, Fe and Co between gases by 0.45 eV on average, or 18% (HSE06 by 0.30 eV). The scale of Hf and Zn is set in a metallic crystal, and carries over to other materials less well. On such scales r²SCAN's binding energies of gases were off from measurements by -0.1 to +0.1 eV for Sn, -1.2 to -0.3 eV for Ti, -1.1 to -0.3 eV for Cr, +0.3 to +0.4 eV for Fe and +0.2 to +0.9 eV for Co (at most 0.3%), and no other element was tested. A distance between such a line and another element's has that error too, and shifts between like compounds should be surer. On the molecules by which we chose the PAW files, r²SCAN's shifts differed on average from those of all-electron PySCF, whose whole core relaxes, by 0.04 eV for Hf (2%; 3 molecules; 0.25 eV in the final-state part alone), 0.04 eV for N (1%; 8 molecules; 0.02 eV in the final-state part alone), 0.05 eV for C (1%; 10 molecules; 0.03 eV in the final-state part alone), 0.14 eV for Zn (6%; 3 molecules; 0.29 eV in the final-state part alone) and 0.03 eV for O (2%; 8 molecules; 0.05 eV in the final-state part alone). In tests on a few insulators and semiconductors, a line moved by 0.03 eV on average and 0.16 at most with the holes twice as far apart, at the same coverage (21 holes, in PBEsol); by 0.03 eV on average and 0.10 at most with a thicker slab (9 holes, in PBEsol); by 0.01 eV on average and 0.08 at most with a finer k-mesh (15 holes, in PBEsol); by 0.03 eV on average and 0.13 at most with a cutoff of 600 eV and exact projectors (9 holes, in r²SCAN). Between our thin slabs of one compound, the distance of the substrate's own lines from each other varies by up to about 0.4 eV (0.7 in SrTiO₃). No shift of a surface species from a free molecule was checked against measurements, and such a one also has the error of the face's vacuum level. The lines are for this coverage, and include the field of the species in the other cells. In three PBEsol tests outside metals, a quarter of the coverage moved a line by 0.14 to 0.37 eV, or 14 to 27% of the species' change to the vacuum level. A line also depends on its structure: bonds 0.02 Å shorter moved one molecule's Hf 4f by 0.22 eV.", "not_calculated": "The lines of 1 further sort of atom in or beside the species.", "substrate": {"about": "Its own lines are of a hole on one atom near the clean slab's middle, which is only 5 Å under its outermost atoms, moved by their initial-state shifts to the mean of that element's atoms there.", "binding_energy_eV": {"Zn 2p3/2": {"r²SCAN": 1026.1, "HSE06": 1026.16, "PBEsol": 1026.03}, "O 1s": {"r²SCAN": 535.47, "HSE06": 535.37, "PBEsol": 535.62}}, "electronic_permittivity_in_the_slab's_middle_in_r²SCAN": 4.5, "change_of_the_vacuum_level_from_the_clean_face's_in_r²SCAN_eV": -1.09}, "lines": [{"line": "Hf 4f7/2", "atom": "Hf1", "which_is": "Hf in C4H12HfN2, bonded to 2 N, and to 3 O of the surface", "atoms_like_it_with_itself": 1, "bond_lengths_ang": {"N": [2.31, 2.32], "surface O": [1.92, 2.03, 2.04]}, "height_over_the_clean_face's_outermost_heavy_atom_ang": 0.2, "binding_energy_eV": {"r²SCAN": 21.56, "HSE06": 21.58, "PBEsol": 21.21}, "shifts": [{"from": "free Hf(NMe2)4's Hf bonded to 4 N", "eV": {"r²SCAN": 1.37, "HSE06": 1.39, "PBEsol": 1.29}, "initial-state_part_in_r²SCAN_eV": 2.31, "final-state_part_in_r²SCAN_eV": -0.94}], "in_r²SCAN": {"bader_charge_without_and_with_the_hole_e": [2.53, 2.6], "species'_gain_of_bader_electrons_with_the_hole": 0.6, "correction_for_the_hole's_images_already_included_eV": 2.53}}, {"line": "N 1s", "atom": "N2", "which_is": "N in C4H12HfN2, bonded to 2 C and Hf, and to Zn of the surface", "atoms_like_it_with_itself": 2, "bond_lengths_ang": {"C": [1.47, 1.47], "Hf": [2.32], "surface Zn": [2.07]}, "height_over_the_clean_face's_outermost_heavy_atom_ang": 1.7, "binding_energy_eV": {"r²SCAN": 403.36, "HSE06": 403.42, "PBEsol": 403.52}, "shifts": [{"from": "free Hf(NMe2)4's N bonded to 2 C and Hf", "eV": {"r²SCAN": 0.4, "HSE06": 0.42, "PBEsol": 0.39}, "initial-state_part_in_r²SCAN_eV": 1.57, "final-state_part_in_r²SCAN_eV": -1.17}], "in_r²SCAN": {"bader_charge_without_and_with_the_hole_e": [-1.27, -1.2], "species'_gain_of_bader_electrons_with_the_hole": 0.33, "range_of_the_like_atoms'_initial-state_shifts_from_this_one_eV": [0.0, 0.21], "correction_for_the_hole's_images_already_included_eV": 2.68}}, {"line": "C 1s", "atom": "C3", "which_is": "C in C2H6N, bonded to 3 H and N", "atoms_like_it_with_itself": 4, "bond_lengths_ang": {"H": [1.09, 1.1, 1.11], "N": [1.46]}, "height_over_the_clean_face's_outermost_heavy_atom_ang": 2.1, "binding_energy_eV": {"r²SCAN": 290.64, "HSE06": 290.7, "PBEsol": 290.55}, "shifts": [{"from": "free Hf(NMe2)4's C bonded to 3 H and N (the mean of 8 such atoms, at 290.92 eV in r²SCAN, which lie from 290.85 to 290.98)", "eV": {"r²SCAN": -0.28, "HSE06": -0.24, "PBEsol": -0.34}, "initial-state_part_in_r²SCAN_eV": 1.01, "final-state_part_in_r²SCAN_eV": -1.29}], "in_r²SCAN": {"bader_charge_without_and_with_the_hole_e": [0.3, -0.76], "species'_gain_of_bader_electrons_with_the_hole": 0.18, "range_of_the_like_atoms'_initial-state_shifts_from_this_one_eV": [-0.14, 0.1], "correction_for_the_hole's_images_already_included_eV": 2.71}}, {"line": "N 1s", "atom": "N4", "which_is": "N in C2H6N, bonded to 2 C, and to 2 Zn of the surface", "atoms_like_it_with_itself": 2, "bond_lengths_ang": {"C": [1.46, 1.47], "surface Zn": [1.96, 2.08]}, "height_over_the_clean_face's_outermost_heavy_atom_ang": 1.9, "binding_energy_eV": {"r²SCAN": 403.56, "HSE06": 403.61, "PBEsol": 403.71}, "shifts": [{"from": "free Hf(NMe2)4's N bonded to 2 C and Hf", "eV": {"r²SCAN": 0.6, "HSE06": 0.61, "PBEsol": 0.59}, "initial-state_part_in_r²SCAN_eV": 1.83, "final-state_part_in_r²SCAN_eV": -1.23}], "in_r²SCAN": {"bader_charge_without_and_with_the_hole_e": [-1.25, -1.19], "species'_gain_of_bader_electrons_with_the_hole": 0.31, "range_of_the_like_atoms'_initial-state_shifts_from_this_one_eV": [0.0, 0.3], "correction_for_the_hole's_images_already_included_eV": 2.68}}, {"line": "C 1s", "atom": "C5", "which_is": "C in C4H12HfN2, bonded to 3 H and N", "atoms_like_it_with_itself": 3, "bond_lengths_ang": {"H": [1.09, 1.1, 1.1], "N": [1.47]}, "height_over_the_clean_face's_outermost_heavy_atom_ang": 2.7, "binding_energy_eV": {"r²SCAN": 290.66, "HSE06": 290.7, "PBEsol": 290.61}, "shifts": [{"from": "free Hf(NMe2)4's C bonded to 3 H and N (the mean of 8 such atoms, at 290.92 eV in r²SCAN, which lie from 290.85 to 290.98)", "eV": {"r²SCAN": -0.26, "HSE06": -0.24, "PBEsol": -0.28}, "initial-state_part_in_r²SCAN_eV": 0.83, "final-state_part_in_r²SCAN_eV": -1.09}], "in_r²SCAN": {"bader_charge_without_and_with_the_hole_e": [0.34, -0.77], "species'_gain_of_bader_electrons_with_the_hole": 0.22, "range_of_the_like_atoms'_initial-state_shifts_from_this_one_eV": [-0.1, 0.07], "correction_for_the_hole's_images_already_included_eV": 2.79}}, {"line": "C 1s", "atom": "C6", "which_is": "C in C4H12HfN2, bonded to 3 H and N", "atoms_like_it_with_itself": 1, "bond_lengths_ang": {"H": [1.1, 1.1, 1.1], "N": [1.46]}, "height_over_the_clean_face's_outermost_heavy_atom_ang": 2.7, "binding_energy_eV": {"r²SCAN": 291.15, "HSE06": 291.23, "PBEsol": 291.04}, "shifts": [{"from": "free Hf(NMe2)4's C bonded to 3 H and N (the mean of 8 such atoms, at 290.92 eV in r²SCAN, which lie from 290.85 to 290.98)", "eV": {"r²SCAN": 0.24, "HSE06": 0.29, "PBEsol": 0.15}, "initial-state_part_in_r²SCAN_eV": 1.51, "final-state_part_in_r²SCAN_eV": -1.27}], "in_r²SCAN": {"bader_charge_without_and_with_the_hole_e": [0.34, -0.78], "species'_gain_of_bader_electrons_with_the_hole": 0.19, "correction_for_the_hole's_images_already_included_eV": 2.77}}, {"line": "Zn 2p3/2", "atom": "Zn7", "which_is": "surface Zn bonded to O, and to 2 N of the species", "atoms_like_it_with_itself": 1, "bond_lengths_ang": {"O": [2.03], "species N": [1.96, 2.01]}, "height_over_the_clean_face's_outermost_heavy_atom_ang": 1.5, "binding_energy_eV": {"r²SCAN": 1027.51, "HSE06": 1027.62, "PBEsol": 1027.34}, "shifts": [{"from": "the substrate's own line", "eV": {"r²SCAN": 1.41, "HSE06": 1.46, "PBEsol": 1.31}, "initial-state_part_in_r²SCAN_eV": 1.65, "final-state_part_in_r²SCAN_eV": -0.24}], "in_r²SCAN": {"bader_charge_without_and_with_the_hole_e": [1.14, 1.64], "correction_for_the_hole's_images_already_included_eV": 2.63}}, {"line": "O 1s", "atom": "O8", "which_is": "surface O bonded to 3 Zn, and to Hf of the species", "atoms_like_it_with_itself": 2, "bond_lengths_ang": {"Zn": [1.96, 2.01, 2.1], "species Hf": [2.03]}, "height_over_the_clean_face's_outermost_heavy_atom_ang": -1.1, "binding_energy_eV": {"r²SCAN": 535.54, "HSE06": 535.47, "PBEsol": 535.66}, "shifts": [{"from": "the substrate's own line", "eV": {"r²SCAN": 0.07, "HSE06": 0.1, "PBEsol": 0.04}, "initial-state_part_in_r²SCAN_eV": -0.04, "final-state_part_in_r²SCAN_eV": 0.11}], "in_r²SCAN": {"bader_charge_without_and_with_the_hole_e": [-1.3, -0.81], "correction_for_the_hole's_images_already_included_eV": 2.48}}, {"line": "Zn 2p3/2", "atom": "Zn9", "which_is": "surface Zn bonded to 3 O, and to N of the species", "atoms_like_it_with_itself": 3, "bond_lengths_ang": {"O": [1.95, 2.02, 2.02], "species N": [2.05]}, "height_over_the_clean_face's_outermost_heavy_atom_ang": 0.1, "binding_energy_eV": {"r²SCAN": 1026.41, "HSE06": 1026.48, "PBEsol": 1026.32}, "shifts": [{"from": "the substrate's own line", "eV": {"r²SCAN": 0.31, "HSE06": 0.32, "PBEsol": 0.29}, "initial-state_part_in_r²SCAN_eV": 0.33, "final-state_part_in_r²SCAN_eV": -0.02}], "in_r²SCAN": {"bader_charge_without_and_with_the_hole_e": [1.24, 1.8], "range_of_the_like_atoms'_initial-state_shifts_from_this_one_eV": [-0.04, 0.08], "correction_for_the_hole's_images_already_included_eV": 2.54}}, {"line": "Zn 2p3/2", "atom": "Zn10", "which_is": "surface Zn bonded to 3 O, and to N of the species", "atoms_like_it_with_itself": 1, "bond_lengths_ang": {"O": [1.99, 2.01, 2.07], "species N": [2.08]}, "height_over_the_clean_face's_outermost_heavy_atom_ang": 0.2, "binding_energy_eV": {"r²SCAN": 1026.94, "HSE06": 1027.05, "PBEsol": 1026.8}, "shifts": [{"from": "the substrate's own line", "eV": {"r²SCAN": 0.84, "HSE06": 0.88, "PBEsol": 0.77}, "initial-state_part_in_r²SCAN_eV": 0.84, "final-state_part_in_r²SCAN_eV": 0.0}], "in_r²SCAN": {"bader_charge_without_and_with_the_hole_e": [1.25, 1.78], "correction_for_the_hole's_images_already_included_eV": 2.53}}, {"line": "O 1s", "atom": "O11", "which_is": "surface O bonded to 2 Zn, and to Hf of the species", "atoms_like_it_with_itself": 1, "bond_lengths_ang": {"Zn": [2.0, 2.02], "species Hf": [1.92]}, "height_over_the_clean_face's_outermost_heavy_atom_ang": -0.2, "binding_energy_eV": {"r²SCAN": 535.74, "HSE06": 535.67, "PBEsol": 535.85}, "shifts": [{"from": "the substrate's own line", "eV": {"r²SCAN": 0.28, "HSE06": 0.3, "PBEsol": 0.24}, "initial-state_part_in_r²SCAN_eV": 0.13, "final-state_part_in_r²SCAN_eV": 0.15}], "in_r²SCAN": {"bader_charge_without_and_with_the_hole_e": [-1.24, -0.77], "correction_for_the_hole's_images_already_included_eV": 2.52}}], "agreement_of_the_functionals": {"shifts_whose_sign_they_agree_on": 10, "shifts_whose_sign_they_disagree_on": 0, "other_shifts_within_0.1_eV_of_zero_in_one_or_more": 1, "their_mean_span": "0.08 eV, or 14% of the shifts' mean size"}, "clean_face's_top_atoms'_binding_energies_in_r²SCAN_eV": ["O bonded to 3 Zn, 0.0 Å deep: 534.74", "Zn bonded to 3 O, 0.3 Å deep: 1026.92", "Zn bonded to 4 O, 0.8 Å deep: 1025.75", "O bonded to 4 Zn, 1.0 Å deep: 535.83"], "structure": {"about": "In Å, with z along the outward normal. The atoms with lines are numbered, and the rest of the species and the slab's nearest atoms follow.", "cell_ang": [[12.903, 0.0, 0.0], [0.0, 10.392, 0.0], [0.0, 0.0, 24.0]], "atoms": ["Hf1 0.00 0.00 0.00", "N2 -1.78 -0.19 1.47", "C3 5.09 4.02 1.88", "N4 3.87 4.79 1.69", "C5 -2.11 0.81 2.50", "C6 1.66 1.00 2.53", "Zn7 2.28 3.71 1.26", "O8 -1.48 -0.53 -1.28", "Zn9 0.14 5.53 -0.13", "Zn10 3.07 0.34 -0.05", "O11 0.04 1.88 -0.37", "C 2.12 -1.30 2.18", "N 1.75 -0.04 1.51", "H 3.06 -1.18 2.75", "H 1.34 -1.61 2.89", "H 2.28 -2.08 1.44", "H 1.01 0.70 3.35", "H 1.23 1.92 2.11", "H 2.65 1.24 2.96", "C 3.95 5.95 2.58", "H 4.89 6.49 2.40", "H 3.15 6.66 2.40", "H 3.94 5.65 3.64", "H 5.09 3.08 1.34", "H 5.25 3.81 2.94", "H 5.99 4.59 1.55", "C -1.78 -1.51 2.14", "H -1.47 -2.30 1.46", "H -2.78 -1.77 2.51", "H -1.10 -1.49 3.00", "H -2.31 1.78 2.03", "H -3.02 0.51 3.04", "H -1.32 0.92 3.25", "C 0.67 5.67 2.65", "N 0.52 4.60 1.65", "C -0.58 3.75 2.09", "H 1.29 6.47 2.26", "H -0.32 6.11 2.86", "H 1.08 5.31 3.59", "H -0.72 2.92 1.39", "H -0.41 3.34 3.09", "H -1.52 4.32 2.14", "O 0.06 7.48 -0.21", "Zn -1.58 0.19 -3.10", "O 4.69 -0.34 -0.99", "Zn 1.58 2.81 -1.24", "Zn -1.58 -2.53 -1.15", "O 3.08 2.35 -0.03", "Zn -1.62 2.74 -1.12", "O -1.43 4.71 -1.11", "O 1.74 4.77 -1.10", "O 1.57 -0.47 -1.22", "Zn -3.08 0.16 -0.10", "Zn 3.47 5.51 -0.23", "O 3.25 7.37 -0.26", "O 6.43 2.10 -0.24", "Zn 6.53 5.56 -0.59", "Zn 4.81 2.76 -1.03", "O -3.17 2.07 -0.26", "O -3.16 -3.12 -0.26", "Zn 1.68 -2.49 -1.16", "O 4.94 4.72 -1.24", "O 0.03 -0.47 -3.99", "O -1.57 2.15 -3.01", "O 1.65 2.13 -3.03", "O -1.58 -3.11 -3.03"]}, "run_times": ["the ground state of a slab in VASP, in PBEsol and then r²SCAN and then HSE06, with its answer to a field (165 atoms): 3,753 s on 16 vCPUs (AMD EPYC).", "a core hole of a slab in VASP, in PBEsol and then r²SCAN and then HSE06, 11 runs (165 atoms): 2,773 to 5,043 s each on 16 vCPUs (AMD EPYC, Intel Xeon)."]}